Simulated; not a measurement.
{"formula": "Na2Ti2Sb2O", "space_group": "I4/mmm", "property": "relaxed structure and ground state", "method": {"name": "BEEF-vdW", "program": "VASP 6.6.1", "in_general": "The crystal is relaxed with density functional theory in VASP, a plane-wave PAW code, using BEEF-vdW, a nonlocal van der Waals functional that was trained on molecules, solids and surfaces, with spin. DFT starts from a learned potential's guess (PET-MAD or PET-OMat) where that lies near the starting structure, and from the starting structure too where the guess goes far. A few collinear magnetic orders are tried wherever a moment survives, and the relaxation keeps the starting symmetry unless such an order lowers it. All this is at 0 K, for perfectly ordered crystals, without zero-point energy, spin–orbit coupling or a Hubbard U. VASP gives the energies, forces and stresses, and our own optimiser moves the atoms and the cell, with the stress corrected for the finite cutoff.", "caveats": ["The ground state's runs didn't search the filling of the open d or f shell, so a state of lower energy, perhaps with a gap, may have been missed."]}, "structure": {"cell": {"a": 4.187, "c": 16.698}, "sites": [["Na", "4e", 0, 0, 0.1813], ["Ti", "4c", 0, 0.5, 0], ["Sb", "4e", 0, 0, 0.3784], ["O", "2a", 0, 0, 0]], "relaxed_in": "BEEF-vdW", "starting_structure": "a measured one from the Crystallography Open Database", "before_relaxation": {"space_group": "I4/mmm", "cell": {"a": 4.153, "c": 16.56}, "sites": [["Na", "4e", 0, 0, 0.1812], ["Ti", "4c", 0, 0.5, 0], ["Sb", "4e", 0, 0, 0.3785], ["O", "2a", 0, 0, 0]]}}, "values": {"volume_Å3_per_atom": 20.91, "density_g_per_cm3": 4.55, "formation_energy_eV_per_atom": -1.069, "band_gap_eV": 0.0, "magnetic_order": "antiferromagnetic", "net_spin_moment_μB_per_formula_unit": 0.0, "largest_atomic_spin_moment_μB": 0.43}, "measured": ["Measured at an unlisted temperature: a = 4.153 Å and c = 16.560 Å (Ozawa et al., Journal of Solid State Chemistry 153, 275, 2000; COD 1521710). The relaxed volume is 2.5% larger. In the measured cell, the relaxed fractional coordinates put every atom within 0.01 Å of its measured place."], "notes_on_the_results": {"notes": ["Relaxed Na₂Ti₂Sb₂O: space group I4/mmm, 7 atoms in the primitive cell, 20.91 Å³ per atom, 4.55 g/cm³", "Neighbours: Na has 1 O at 3.03 Å and 5 Sb (4 at 3.12 and 1 at 3.29 Å). Ti has 2 O at 2.09 Å (180° apart), 4 Sb at 2.92 Å and 4 Ti at 2.96 Å. Sb has 4 Ti at 2.92 Å and 5 Na (4 at 3.12 and 1 at 3.29 Å). O has 4 Ti at 2.09 Å and 2 Na at 3.03 Å [OTi₄ square]. The shortest Na–Ti distance is 3.68 Å and Na–Na 3.74 Å.", "Formation energy: −1.069 eV per atom, from bcc Na (space group Im-3m), hcp Ti (space group P6_3/mmc), rhombohedral Sb (space group R-3m) and O₂ molecules.", "Magnetism: antiferromagnetic, with no net moment. Spins are opposed in half of the Ti–Ti pairs at 2.96 Å and in half at 4.19 Å. The spins form (101) layers 2.0 Å apart, two up and two down. The pairs that O bridges at over 140° are Ti–O–Ti at 4.19 Å (180°), half opposed. The moments within atomic spheres, whose radii are about 0.4 of each atom's shortest bond and so grow with it, are Ti ±0.43 and ±0.32 μB. DFT often gives a metal weak moments that the real one lacks, so these may not be real.", "This is the lowest state found from nine collinear starts. On the structure relaxed from parallel spins, rougher runs with fewer k-points give the states these energies in meV per Ti, by the share of Ti–Ti pairs that are opposed: this order (half at 2.95 Å, half at 4.18 Å and half at 8.37 Å), −9.1; parallel (0.2 μB on Ti), 0; none at 2.95 Å, none at 4.18 Å and all at 8.37 Å (0.2 μB on Ti), +0.8; no moments, +4.7. With each relaxed and with the full k-points, this state lies 14.7 meV per Ti below parallel spins.", "This order strains the crystal by up to 1.1% and shifts atoms by up to 0.04 Å, which is averaged out in the structure above. Before that averaging, half of Ti has 2 O at 2.07 Å and half has 2 O at 2.12 Å.", "Band gap (BEEF-vdW): none, as the valence and conduction bands overlap, by at least 0.21 eV. The density of states at the Fermi level, averaged over about 0.1 eV, is 0.13 per eV per atom."]}, "run_times": {"this_calculation": ["VASP, BEEF-vdW single point, 15 runs: from 42 s (7 atoms, 36 k-points, spin-polarised, light settings) to 12 min (14 atoms, 288 k-points, spin-polarised) on 16 vCPUs, summing to 64 min.", "VASP, BEEF-vdW single point (28 atoms, 50 k-points, spin-polarised, light settings): 13 min on 32 vCPUs (AMD EPYC).", "The learned potential PET-OMat, finite-difference Hessian to precondition DFT's relaxation, 3 runs: from 10 s to 13 s (both of those: 7 atoms) on 4 vCPUs, summing to 34 s.", "VASP, BEEF-vdW relaxation, 3 runs (spin-polarised): from 4.0 min (7 atoms, 147 k-points, 3 steps) to 16 min (14 atoms, 80 k-points, 4 steps) on 16 vCPUs, summing to 25 min.", "VASP, BEEF-vdW single point with band energies (14 atoms, 288 k-points, bands at 191 k-points, spin-polarised): 42 min on 16 vCPUs (AMD EPYC).", "Together these used 42 vCPU-hours."]}}